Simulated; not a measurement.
{"series": "A molecule breaks one of a surface atom's bonds (the etchant: H₂O; the proton's relay: H₂O; the surface: Si(100)-(2×1), with one H on each dimer atom; the site: 1; the atom's end groups at first: (OH); the kind of bond: one to the solid; the earlier steps' gas: H₂O)", "what_changes": "the number of earlier steps on that atom, and where an atom has unlike bonds the one that breaks", "about": "These values are gathered from the members' own records, and the series may have further members that aren't given here. A pair of members is compared in the methods that have both. The methods disagree on it if two put it in opposite orders, each by more than any stated margin, and it's otherwise too close to tell if one is within that margin. Signs are counted likewise. A percentage is null where the mean size is within the margin. Agreement between methods doesn't show that they're right.", "quantities": [{"quantity": "the barrier from the lowest earlier minimum on the surface to the saddle, in eV", "methods_and_checks": ["Plane-wave PAW DFT on slabs in the DFT code, with no zero-point terms. A learned potential proposed the structures, r²SCAN+rVV10 converged them, and any other method is a single point on those. Where 17 saddles from the same search were set against experiments, mostly for small molecules on silicon and metals, r²SCAN+rVV10's energy from the gas was off by 0.38 eV on average (70% of their mean size), and too low in 16. Against seven measured activation energies of eliminations from silanes, halodisilanes and germanes in the gas, r²SCAN+rVV10 with zero-point terms was off by 0.18 eV on average (8%), and missed our mark on the changes between like reactions (0.28 eV off, or about 100% of their mean size). On those molecules ωB97M-V (7%) and CCSD(T) (5%) met our marks. The highest step of one atom's removal didn't predict the measured activation energies of eight whole etches of Si and SiO₂, and missed our mark. Three of those, all by halogens or their atoms, had a stage for which no path to a stable product was found, and the other five were off by 0.8 eV on average (about 80%). RPBE has no dispersion term, so can put a state that dispersion binds, as it does a large adsorbed molecule, far too high. The methods' agreement is therefore also counted without it. A value “on a cluster” is a hybrid's on the slab, corrected to the named method on a cluster that is cut from it, and so isn't independent of that hybrid's."], "members": [{"member": "0, (*Si)₂(*SiH)Si(OH), bond to *Si (a back bond)", "note": "Its own record lists a doubt.", "r²SCAN+rVV10": 1.66, "CCSD(T) on a cluster": 2.0, "HSE06-D3(BJ)": 1.76, "rev-vdW-DF2": 1.63, "RPBE": 1.87, "ωB97M-V": 1.89}, {"member": "0, (*Si)₂(*SiH)Si(OH), bond to *SiH (a dimer bond)", "note": "Its own record lists a doubt.", "r²SCAN+rVV10": 1.27, "CCSD(T) on a cluster": 1.46, "HSE06-D3(BJ)": 1.29, "rev-vdW-DF2": 1.26, "RPBE": 1.72, "ωB97M-V": 1.35}, {"member": "1, (*Si)₂Si(OH)₂, bond to *Si (a back bond)", "note": "Its own record lists a doubt.", "r²SCAN+rVV10": 1.41, "CCSD(T) on a cluster": 1.58, "HSE06-D3(BJ)": 1.47, "rev-vdW-DF2": 1.48, "RPBE": 1.8, "ωB97M-V on a cluster": 1.45}, {"member": "2, (*Si)Si(OH)₃, bond to *Si (a back bond)", "note": "Its own record lists a doubt. Its saddle is very loose, or another motion's. Earlier steps left its group in a pit, and the value includes the relief of any strain there.", "r²SCAN+rVV10": 1.13, "CCSD(T) on a cluster": 1.39, "HSE06-D3(BJ)": 1.21, "rev-vdW-DF2": 1.22, "RPBE": 1.2, "ωB97M-V": 1.28}], "agreement": {"margin": 0.03, "all methods but CCSD(T) on a cluster and RPBE and ωB97M-V on a cluster": {"on_each_member's_sign": {"agree": 4, "disagree": 0}, "on_each_pair's_order": {"agree": 6, "disagree": 0}}, "all methods": {"on_each_member's_sign": {"agree": 4, "disagree": 0}, "on_each_pair's_order": {"agree": 6, "disagree": 0}}, "HSE06-D3(BJ) against r²SCAN+rVV10": {"on_each_member's_sign": {"agree": 4, "disagree": 0}, "on_each_pair's_order": {"agree": 6, "disagree": 0}, "mean_difference": 0.065, "mean_absolute_difference_as_percent_of_the_mean_size": 4.8, "mean_absolute_difference_in_changes_between_members_as_percent_of_their_mean_size": 15.0}, "rev-vdW-DF2 against r²SCAN+rVV10": {"on_each_member's_sign": {"agree": 4, "disagree": 0}, "on_each_pair's_order": {"agree": 6, "disagree": 0}, "mean_difference": 0.03, "mean_absolute_difference_as_percent_of_the_mean_size": 3.7, "mean_absolute_difference_in_changes_between_members_as_percent_of_their_mean_size": 25.4}, "ωB97M-V against r²SCAN+rVV10": {"on_each_member's_sign": {"agree": 3, "disagree": 0}, "on_each_pair's_order": {"agree": 3, "disagree": 0}, "mean_difference": 0.153, "mean_absolute_difference_as_percent_of_the_mean_size": 11.3, "mean_absolute_difference_in_changes_between_members_as_percent_of_their_mean_size": 28.3}, "CCSD(T) on a cluster against r²SCAN+rVV10": {"on_each_member's_sign": {"agree": 4, "disagree": 0}, "on_each_pair's_order": {"agree": 6, "disagree": 0}, "mean_difference": 0.24, "mean_absolute_difference_as_percent_of_the_mean_size": 17.6, "mean_absolute_difference_in_changes_between_members_as_percent_of_their_mean_size": 33.5}, "RPBE against r²SCAN+rVV10": {"on_each_member's_sign": {"agree": 4, "disagree": 0}, "on_each_pair's_order": {"agree": 6, "disagree": 0}, "mean_difference": 0.28, "mean_absolute_difference_as_percent_of_the_mean_size": 20.5, "mean_absolute_difference_in_changes_between_members_as_percent_of_their_mean_size": 76.3}}}, {"quantity": "the largest rise on the whole way from the reactants to the products, any desorption included, in eV", "methods_and_checks": ["Plane-wave PAW DFT on slabs in the DFT code, with no zero-point terms. A learned potential proposed the structures, r²SCAN+rVV10 converged them, and any other method is a single point on those. Where 17 saddles from the same search were set against experiments, mostly for small molecules on silicon and metals, r²SCAN+rVV10's energy from the gas was off by 0.38 eV on average (70% of their mean size), and too low in 16. Against seven measured activation energies of eliminations from silanes, halodisilanes and germanes in the gas, r²SCAN+rVV10 with zero-point terms was off by 0.18 eV on average (8%), and missed our mark on the changes between like reactions (0.28 eV off, or about 100% of their mean size). On those molecules ωB97M-V (7%) and CCSD(T) (5%) met our marks. The highest step of one atom's removal didn't predict the measured activation energies of eight whole etches of Si and SiO₂, and missed our mark. Three of those, all by halogens or their atoms, had a stage for which no path to a stable product was found, and the other five were off by 0.8 eV on average (about 80%). RPBE has no dispersion term, so can put a state that dispersion binds, as it does a large adsorbed molecule, far too high. The methods' agreement is therefore also counted without it. A value “on a cluster” is a hybrid's on the slab, corrected to the named method on a cluster that is cut from it, and so isn't independent of that hybrid's."], "members": [{"member": "0, (*Si)₂(*SiH)Si(OH), bond to *Si (a back bond)", "note": "Its own record lists a doubt.", "r²SCAN+rVV10": 1.66, "CCSD(T) on a cluster": 2.0, "HSE06-D3(BJ)": 1.76, "rev-vdW-DF2": 1.63, "RPBE": 1.87, "ωB97M-V": 1.89}, {"member": "0, (*Si)₂(*SiH)Si(OH), bond to *SiH (a dimer bond)", "note": "Its own record lists a doubt.", "r²SCAN+rVV10": 1.27, "CCSD(T) on a cluster": 1.46, "HSE06-D3(BJ)": 1.29, "rev-vdW-DF2": 1.26, "RPBE": 1.72, "ωB97M-V": 1.35}, {"member": "1, (*Si)₂Si(OH)₂, bond to *Si (a back bond)", "note": "Its own record lists a doubt.", "r²SCAN+rVV10": 1.41, "CCSD(T) on a cluster": 1.58, "HSE06-D3(BJ)": 1.47, "rev-vdW-DF2": 1.48, "RPBE": 1.8, "ωB97M-V on a cluster": 1.45}, {"member": "2, (*Si)Si(OH)₃, bond to *Si (a back bond)", "note": "Its own record lists a doubt. Its saddle is very loose, or another motion's. Earlier steps left its group in a pit, and the value includes the relief of any strain there.", "r²SCAN+rVV10": 1.13, "CCSD(T) on a cluster": 1.39, "HSE06-D3(BJ)": 1.21, "rev-vdW-DF2": 1.22, "RPBE": 1.2, "ωB97M-V": 1.28}], "agreement": {"margin": 0.03, "all methods but CCSD(T) on a cluster and RPBE and ωB97M-V on a cluster": {"on_each_member's_sign": {"agree": 4, "disagree": 0}, "on_each_pair's_order": {"agree": 6, "disagree": 0}}, "all methods": {"on_each_member's_sign": {"agree": 4, "disagree": 0}, "on_each_pair's_order": {"agree": 6, "disagree": 0}}, "HSE06-D3(BJ) against r²SCAN+rVV10": {"on_each_member's_sign": {"agree": 4, "disagree": 0}, "on_each_pair's_order": {"agree": 6, "disagree": 0}, "mean_difference": 0.065, "mean_absolute_difference_as_percent_of_the_mean_size": 4.8, "mean_absolute_difference_in_changes_between_members_as_percent_of_their_mean_size": 15.0}, "rev-vdW-DF2 against r²SCAN+rVV10": {"on_each_member's_sign": {"agree": 4, "disagree": 0}, "on_each_pair's_order": {"agree": 6, "disagree": 0}, "mean_difference": 0.03, "mean_absolute_difference_as_percent_of_the_mean_size": 3.7, "mean_absolute_difference_in_changes_between_members_as_percent_of_their_mean_size": 25.4}, "ωB97M-V against r²SCAN+rVV10": {"on_each_member's_sign": {"agree": 3, "disagree": 0}, "on_each_pair's_order": {"agree": 3, "disagree": 0}, "mean_difference": 0.153, "mean_absolute_difference_as_percent_of_the_mean_size": 11.3, "mean_absolute_difference_in_changes_between_members_as_percent_of_their_mean_size": 28.3}, "CCSD(T) on a cluster against r²SCAN+rVV10": {"on_each_member's_sign": {"agree": 4, "disagree": 0}, "on_each_pair's_order": {"agree": 6, "disagree": 0}, "mean_difference": 0.24, "mean_absolute_difference_as_percent_of_the_mean_size": 17.6, "mean_absolute_difference_in_changes_between_members_as_percent_of_their_mean_size": 33.5}, "RPBE against r²SCAN+rVV10": {"on_each_member's_sign": {"agree": 4, "disagree": 0}, "on_each_pair's_order": {"agree": 6, "disagree": 0}, "mean_difference": 0.28, "mean_absolute_difference_as_percent_of_the_mean_size": 20.5, "mean_absolute_difference_in_changes_between_members_as_percent_of_their_mean_size": 76.3}}}, {"quantity": "the saddle's energy from the gas, in eV", "methods_and_checks": ["Plane-wave PAW DFT on slabs in the DFT code, with no zero-point terms. A learned potential proposed the structures, r²SCAN+rVV10 converged them, and any other method is a single point on those. Where 17 saddles from the same search were set against experiments, mostly for small molecules on silicon and metals, r²SCAN+rVV10's energy from the gas was off by 0.38 eV on average (70% of their mean size), and too low in 16. Against seven measured activation energies of eliminations from silanes, halodisilanes and germanes in the gas, r²SCAN+rVV10 with zero-point terms was off by 0.18 eV on average (8%), and missed our mark on the changes between like reactions (0.28 eV off, or about 100% of their mean size). On those molecules ωB97M-V (7%) and CCSD(T) (5%) met our marks. The highest step of one atom's removal didn't predict the measured activation energies of eight whole etches of Si and SiO₂, and missed our mark. Three of those, all by halogens or their atoms, had a stage for which no path to a stable product was found, and the other five were off by 0.8 eV on average (about 80%). RPBE has no dispersion term, so can put a state that dispersion binds, as it does a large adsorbed molecule, far too high. The methods' agreement is therefore also counted without it. A value “on a cluster” is a hybrid's on the slab, corrected to the named method on a cluster that is cut from it, and so isn't independent of that hybrid's."], "members": [{"member": "0, (*Si)₂(*SiH)Si(OH), bond to *Si (a back bond)", "note": "Its own record lists a doubt.", "r²SCAN+rVV10": 0.69, "CCSD(T) on a cluster": 1.1, "HSE06-D3(BJ)": 0.87, "rev-vdW-DF2": 0.76, "RPBE": 1.72, "ωB97M-V": 0.96}, {"member": "0, (*Si)₂(*SiH)Si(OH), bond to *SiH (a dimer bond)", "note": "Its own record lists a doubt.", "r²SCAN+rVV10": 0.36, "CCSD(T) on a cluster": 0.66, "HSE06-D3(BJ)": 0.45, "rev-vdW-DF2": 0.43, "RPBE": 1.37, "ωB97M-V": 0.52}, {"member": "1, (*Si)₂Si(OH)₂, bond to *Si (a back bond)", "note": "Its own record lists a doubt.", "r²SCAN+rVV10": 0.35, "CCSD(T) on a cluster": 0.63, "HSE06-D3(BJ)": 0.46, "rev-vdW-DF2": 0.48, "RPBE": 1.38, "ωB97M-V on a cluster": 0.47}, {"member": "2, (*Si)Si(OH)₃, bond to *Si (a back bond)", "note": "Its own record lists a doubt. Its saddle is very loose, or another motion's. Earlier steps left its group in a pit, and the value includes the relief of any strain there.", "r²SCAN+rVV10": 0.11, "CCSD(T) on a cluster": 0.45, "HSE06-D3(BJ)": 0.23, "rev-vdW-DF2": 0.24, "RPBE": 0.75, "ωB97M-V": 0.33}], "agreement": {"margin": 0.03, "all methods but CCSD(T) on a cluster and RPBE and ωB97M-V on a cluster": {"on_each_member's_sign": {"agree": 4, "disagree": 0}, "on_each_pair's_order": {"agree": 5, "disagree": 0, "too_close_to_tell": 1}}, "all methods": {"on_each_member's_sign": {"agree": 4, "disagree": 0}, "on_each_pair's_order": {"agree": 5, "disagree": 0, "too_close_to_tell": 1}}, "HSE06-D3(BJ) against r²SCAN+rVV10": {"on_each_member's_sign": {"agree": 4, "disagree": 0}, "on_each_pair's_order": {"agree": 5, "disagree": 0, "too_close_to_tell": 1}, "mean_difference": 0.125, "mean_absolute_difference_as_percent_of_the_mean_size": 33.1, "mean_absolute_difference_in_changes_between_members_as_percent_of_their_mean_size": 16.0}, "rev-vdW-DF2 against r²SCAN+rVV10": {"on_each_member's_sign": {"agree": 4, "disagree": 0}, "on_each_pair's_order": {"agree": 5, "disagree": 0, "too_close_to_tell": 1}, "mean_difference": 0.1, "mean_absolute_difference_as_percent_of_the_mean_size": 26.5, "mean_absolute_difference_in_changes_between_members_as_percent_of_their_mean_size": 13.7}, "ωB97M-V against r²SCAN+rVV10": {"on_each_member's_sign": {"agree": 3, "disagree": 0}, "on_each_pair's_order": {"agree": 3, "disagree": 0}, "mean_difference": 0.217, "mean_absolute_difference_as_percent_of_the_mean_size": 56.0, "mean_absolute_difference_in_changes_between_members_as_percent_of_their_mean_size": 19.0}, "CCSD(T) on a cluster against r²SCAN+rVV10": {"on_each_member's_sign": {"agree": 4, "disagree": 0}, "on_each_pair's_order": {"agree": 5, "disagree": 0, "too_close_to_tell": 1}, "mean_difference": 0.333, "mean_absolute_difference_as_percent_of_the_mean_size": 88.1, "mean_absolute_difference_in_changes_between_members_as_percent_of_their_mean_size": 24.6}, "RPBE against r²SCAN+rVV10": {"on_each_member's_sign": {"agree": 4, "disagree": 0}, "on_each_pair's_order": {"agree": 5, "disagree": 0, "too_close_to_tell": 1}, "mean_difference": 0.927, "mean_absolute_difference_as_percent_of_the_mean_size": 245.7, "mean_absolute_difference_in_changes_between_members_as_percent_of_their_mean_size": 68.0}}}, {"quantity": "the adsorption energy, in eV", "methods_and_checks": ["Plane-wave PAW DFT on slabs in the DFT code, with no zero-point terms. A learned potential proposed the structures, r²SCAN+rVV10 converged them, and any other method is a single point on those. Where 17 saddles from the same search were set against experiments, mostly for small molecules on silicon and metals, r²SCAN+rVV10's energy from the gas was off by 0.38 eV on average (70% of their mean size), and too low in 16. Against seven measured activation energies of eliminations from silanes, halodisilanes and germanes in the gas, r²SCAN+rVV10 with zero-point terms was off by 0.18 eV on average (8%), and missed our mark on the changes between like reactions (0.28 eV off, or about 100% of their mean size). On those molecules ωB97M-V (7%) and CCSD(T) (5%) met our marks. The highest step of one atom's removal didn't predict the measured activation energies of eight whole etches of Si and SiO₂, and missed our mark. Three of those, all by halogens or their atoms, had a stage for which no path to a stable product was found, and the other five were off by 0.8 eV on average (about 80%). RPBE has no dispersion term, so can put a state that dispersion binds, as it does a large adsorbed molecule, far too high. The methods' agreement is therefore also counted without it. A value “on a cluster” is a hybrid's on the slab, corrected to the named method on a cluster that is cut from it, and so isn't independent of that hybrid's."], "members": [{"member": "0, (*Si)₂(*SiH)Si(OH), bond to *Si (a back bond)", "note": "Its own record lists a doubt.", "r²SCAN+rVV10": -0.97, "CCSD(T) on a cluster": -0.9, "HSE06-D3(BJ)": -0.89, "rev-vdW-DF2": -0.87, "RPBE": -0.15, "ωB97M-V": -0.93}, {"member": "0, (*Si)₂(*SiH)Si(OH), bond to *SiH (a dimer bond)", "note": "Its own record lists a doubt.", "r²SCAN+rVV10": -0.91, "CCSD(T) on a cluster": -0.8, "HSE06-D3(BJ)": -0.84, "RPBE": -0.36}, {"member": "1, (*Si)₂Si(OH)₂, bond to *Si (a back bond)", "note": "Its own record lists a doubt.", "r²SCAN+rVV10": -1.06, "CCSD(T) on a cluster": -0.95, "HSE06-D3(BJ)": -1.01, "rev-vdW-DF2": -1.0, "RPBE": -0.42, "ωB97M-V on a cluster": -0.97}, {"member": "2, (*Si)Si(OH)₃, bond to *Si (a back bond)", "note": "Its own record lists a doubt. Earlier steps left its group in a pit, and the value includes the relief of any strain there.", "r²SCAN+rVV10": -1.03, "CCSD(T) on a cluster": -0.93, "HSE06-D3(BJ)": -0.98, "rev-vdW-DF2": -0.98, "RPBE": -0.45, "ωB97M-V": -0.95}]}, {"quantity": "the reaction energy, in eV", "methods_and_checks": ["Plane-wave PAW DFT on slabs in the DFT code, with no zero-point terms. A learned potential proposed the structures, r²SCAN+rVV10 converged them, and any other method is a single point on those. Where 17 saddles from the same search were set against experiments, mostly for small molecules on silicon and metals, r²SCAN+rVV10's energy from the gas was off by 0.38 eV on average (70% of their mean size), and too low in 16. Against seven measured activation energies of eliminations from silanes, halodisilanes and germanes in the gas, r²SCAN+rVV10 with zero-point terms was off by 0.18 eV on average (8%), and missed our mark on the changes between like reactions (0.28 eV off, or about 100% of their mean size). On those molecules ωB97M-V (7%) and CCSD(T) (5%) met our marks. The highest step of one atom's removal didn't predict the measured activation energies of eight whole etches of Si and SiO₂, and missed our mark. Three of those, all by halogens or their atoms, had a stage for which no path to a stable product was found, and the other five were off by 0.8 eV on average (about 80%). RPBE has no dispersion term, so can put a state that dispersion binds, as it does a large adsorbed molecule, far too high. The methods' agreement is therefore also counted without it. A value “on a cluster” is a hybrid's on the slab, corrected to the named method on a cluster that is cut from it, and so isn't independent of that hybrid's."], "members": [{"member": "0, (*Si)₂(*SiH)Si(OH), bond to *Si (a back bond)", "note": "Its own record lists a doubt. It's to the lowest product found. The path's own is -0.38 eV in r²SCAN+rVV10.", "r²SCAN+rVV10": -0.43, "CCSD(T) on a cluster": -0.37, "HSE06-D3(BJ)": -0.25, "rev-vdW-DF2": -0.33, "RPBE": 0.17, "ωB97M-V": -0.46}, {"member": "0, (*Si)₂(*SiH)Si(OH), bond to *SiH (a dimer bond)", "note": "Its own record lists a doubt.", "r²SCAN+rVV10": -1.1, "CCSD(T) on a cluster": -1.09, "HSE06-D3(BJ)": -0.95, "rev-vdW-DF2": -0.97, "RPBE": -0.38, "ωB97M-V": -1.16}, {"member": "1, (*Si)₂Si(OH)₂, bond to *Si (a back bond)", "note": "Its own record lists a doubt.", "r²SCAN+rVV10": -0.91, "CCSD(T) on a cluster": -0.88, "HSE06-D3(BJ)": -0.73, "rev-vdW-DF2": -0.77, "RPBE": -0.29, "ωB97M-V on a cluster": -0.96}, {"member": "2, (*Si)Si(OH)₃, bond to *Si (a back bond)", "note": "Its own record lists a doubt. Earlier steps left its group in a pit, and the value includes the relief of any strain there.", "r²SCAN+rVV10": -1.1, "CCSD(T) on a cluster": -1.1, "HSE06-D3(BJ)": -0.88, "rev-vdW-DF2": -0.99, "RPBE": -1.63, "ωB97M-V": -1.09}], "agreement": {"margin": 0.03, "all methods but CCSD(T) on a cluster and RPBE and ωB97M-V on a cluster": {"on_each_member's_sign": {"agree": 4, "disagree": 0}, "on_each_pair's_order": {"agree": 5, "disagree": 0, "too_close_to_tell": 1}}, "all methods": {"on_each_member's_sign": {"agree": 3, "disagree": 1}, "on_each_pair's_order": {"agree": 5, "disagree": 1}}, "HSE06-D3(BJ) against r²SCAN+rVV10": {"on_each_member's_sign": {"agree": 4, "disagree": 0}, "on_each_pair's_order": {"agree": 5, "disagree": 0, "too_close_to_tell": 1}, "mean_difference": 0.183, "mean_absolute_difference_as_percent_of_the_mean_size": 20.6, "mean_absolute_difference_in_changes_between_members_as_percent_of_their_mean_size": 9.5}, "rev-vdW-DF2 against r²SCAN+rVV10": {"on_each_member's_sign": {"agree": 4, "disagree": 0}, "on_each_pair's_order": {"agree": 5, "disagree": 0, "too_close_to_tell": 1}, "mean_difference": 0.12, "mean_absolute_difference_as_percent_of_the_mean_size": 13.6, "mean_absolute_difference_in_changes_between_members_as_percent_of_their_mean_size": 6.4}, "ωB97M-V against r²SCAN+rVV10": {"on_each_member's_sign": {"agree": 3, "disagree": 0}, "on_each_pair's_order": {"agree": 2, "disagree": 0, "too_close_to_tell": 1}, "mean_difference": -0.0267, "mean_absolute_difference_as_percent_of_the_mean_size": 3.8, "mean_absolute_difference_in_changes_between_members_as_percent_of_their_mean_size": 10.4}, "CCSD(T) on a cluster against r²SCAN+rVV10": {"on_each_member's_sign": {"agree": 4, "disagree": 0}, "on_each_pair's_order": {"agree": 5, "disagree": 0, "too_close_to_tell": 1}, "mean_difference": 0.025, "mean_absolute_difference_as_percent_of_the_mean_size": 2.8, "mean_absolute_difference_in_changes_between_members_as_percent_of_their_mean_size": 9.1}, "RPBE against r²SCAN+rVV10": {"on_each_member's_sign": {"agree": 3, "disagree": 1}, "on_each_pair's_order": {"agree": 5, "disagree": 0, "too_close_to_tell": 1}, "mean_difference": 0.353, "mean_absolute_difference_as_percent_of_the_mean_size": 69.8, "mean_absolute_difference_in_changes_between_members_as_percent_of_their_mean_size": 171.4}}}]}